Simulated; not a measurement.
{"formula": "ZnInGaO4", "space_group": "R3m", "property": "point defect", "of": {"defect": "interstitial O"}, "method": {"name": "HSE06 supercell at one k-point, with the atoms relaxed from where r²SCAN left them after a search in PBEsol, and corrected for its size, with r²SCAN's changes of energy in a larger supercell of 175 atoms", "program": "VASP 6.6.1, with our DFT code for the band gap and the permittivities, and pydefect 0.10.1 for the correction", "known_error": "This sort of defect wasn't checked systematically, but donors' levels deeper than 0.1 eV were 0.3 eV from measured ones on average, and anion vacancies' 0.5 eV; those tests had no larger supercell and no relaxation in the hybrid. This method failed a later check on impurities of many sorts, though it would have passed without the cases in Ge. It missed 11 of 52 measured levels, and we allowed at most a fifth. With each missed one put at a band edge, it was off by 17% of the gap on average, and a guess of mid-gap by 24%. That leaves out 54 more, which it hadn't settled or hadn't been run for. Of the 33 in hosts other than Ge it missed 2, and was off by 9%, against that guess's 24%."}, "notes": ["Charges from +2 to −2 were calculated, in a supercell of 63 atoms whose images lie 9.9 Å apart. There, at one mean-value k-point, away from Γ, VASP relaxed 39 defect structures with PBEsol, and then, with r²SCAN, the best at each charge that the defect held. A relaxation stops, often at its first step in the second functional, once it is predicted to gain under 4 meV more in the first or 8 meV in the second, and that gain is counted. One that runs out of steps may have up to 50 meV left. The size correction (after Kumagai and Oba) uses a static permittivity of 9.4 to 13.0 by axis.", "Each charge's spin was chosen in PBEsol, at a k-point that splits degenerate levels, so a higher one may be the true one. Only its likeliest places were calculated, so a lower one may have been missed. Only the nearest neighbours are listed, so longer bonds may be left out.", "The remaining notes are on the crystal's structure and ground state.", "The gap of an oxide of Zn, Cd, In or tetravalent Sn in r²SCAN is often half the real one."], "caution": "Some of these results are doubtful; see the notes after them.", "values": {"host_band_gap_eV": 3.03, "stable_charges": [1, 0, -2], "transition_levels": [{"charges": "+1/0", "above_valence_band_eV": 1.1, "below_conduction_band_eV": 1.93}, {"charges": "0/-2", "above_valence_band_eV": 2.69, "below_conduction_band_eV": 0.33}], "capture_of_a_carrier": {"charge_before": 1, "captures": "electron", "zero_phonon_line_eV": 1.93, "relaxation_energy_eV": 1.41, "mean_phonon_energy_meV": 99, "huang_rhys_factor": 14.3, "classical_barrier_to_nonradiative_capture_eV": 0.05, "emission_peak_if_radiative_eV": null, "emission_width_at_300_K_eV": null}}, "structure": {"cell": {"a": 3.311, "c": 25.764}, "sites": [["Zn", "3a", 0, 0, 0], ["In", "3a", 0, 0, 0.2157], ["Ga", "3a", 0, 0, 0.4316], ["O", "3a", 0, 0, 0.0977], ["O", "3a", 0, 0, 0.3553], ["O", "3a", 0, 0, 0.5074], ["O", "3a", 0, 0, 0.9235]], "relaxed_in": "r²SCAN", "starting_structure": "a calculated one from the Materials Project"}, "ground_state": {"method": "r²SCAN", "program": "our DFT code", "energy_above_hull_meV_per_atom": 22, "magnetic_order": "none"}, "notes_on_the_results": {"notes": ["VASP then relaxed the perfect cell and six of the defect's structures in HSE06, on the same lattice. The perfect cell's atoms moved by up to 0.02 Å, which gained 0.02 eV, and the defect's structures were given the same moves beforehand. The valence-band top is the perfect cell's highest level, moved by r²SCAN's step from its k-point to the true top. The gap of 3.03 eV is HSE06's by our DFT code on r²SCAN's structure, plus the 0.02 eV by which relaxing widened it at the cell's k-point.", "With r²SCAN, VASP also relaxed the states that are stable or nearly so in a larger supercell, of 175 atoms whose images lie 12.8 Å apart, and corrected them likewise. That changed their energies by −0.17 eV at +1, −0.11 eV at 0, −0.14 eV at −1 and −0.27 eV at −2. HSE06 wasn't run in that cell, and its energies at those charges are given the same changes.", "As the Fermi level rises through the gap, the defect's charge goes from +1 to 0, then −2. (+1/0) lies 1.10 eV above the valence-band top and 1.93 eV below the conduction-band bottom. (0/−2) lies 2.69 eV above the valence-band top and 0.33 eV below the conduction-band bottom. It takes more than one electron at once (negative U), and there the charge −1 lies 0.79 eV higher.", "Counting from the valence-band top, the study from r²SCAN's energies, in HSE06's gap of 3.01 eV on r²SCAN's structure, has (+1/0) at 1.23 eV; (0/−2) at 2.61 eV.", "At a charge of −2, it has 3 Ga at 1.83 Å. At a charge of 0, it has 1 O at 1.43 Å. At a charge of +1, with one unpaired electron and 85% of the atoms' spin on two O, it has 1 O at 1.31 Å.", "The defect's own relaxation in HSE06 gained 2.25 eV at +2, 0.13 eV at +1, 0.06 eV at 0, 0.04 eV at −1 and 0.05 eV at −2.", "At a charge of +1 the defect can capture an electron from the conduction-band bottom, which frees 1.93 eV. The atoms then move, by 2.5 amu^½ Å in mass-weighted distance, and give 1.41 eV to phonons, so the emission peaks at 0.52 eV. Of that relaxation, 0.35 eV is the correction for the cell's size, mostly for the ions' polarisation beyond it. The motion and its forces are only those within the cell. By the forces that set off that motion, the phonons' mean energy is 99 meV, and so the Huang–Rhys factor is 14. That makes the band 0.88 eV wide at half its height in the cold, and 0.90 eV at 300 K. The two states' parabolas cross 0.05 eV up, which is the classical barrier to capture without light. Any error in HSE06's gap passes into these energies. Stiff modes rule the phonons' mean energy, so the Huang–Rhys factor is a lower bound. By these energies so much of what the capture frees goes to phonons that it would hardly give light, so its peak and width are only for information. In our one test, HSE06 put the emission of C in GaN 0.6 eV too low.", "HSE06 often makes so wide a gap too narrow, by a few tenths of an eV or, in the widest, by over 2 eV, so levels may lie further from one edge or both than is given, and one just inside the true gap may be missed."]}, "run_times": {"this_property": ["Our DFT code, r²SCAN single point (7 atoms, 121 k-points): 4 s on 4 vCPUs (AMD EPYC).", "Our DFT code, HSE06 single point with band energies (7 atoms, 121 k-points, bands at 3 k-points): 31 s on 16 vCPUs (AMD EPYC).", "Our DFT code, r²SCAN single point with band energies (7 atoms, 432 k-points, bands at 4 k-points): 5 s on 4 vCPUs (AMD EPYC).", "Our DFT code, r²SCAN DFPT Γ-point phonons, permittivity and Born charges with their ground state (7 atoms, 256 k-points, 256-point k-mesh for the density and further k-points of its own for the field's response): 15 s on 16 vCPUs (AMD EPYC).", "pydefect, finite-size charge corrections, 48 runs: 2 to 4 s each on 4 vCPUs, summing to 2.3 min.", "Its runs, timed or not, include those on the perfect crystal, and the semilocal search for the defect's structures."]}}